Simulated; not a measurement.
{"formula": "Y2In9Sn", "space_group": "P4/mmm", "property": "optical response and colour of a metal", "method": {"name": "r²SCAN", "program": "dft", "known_error": "In our tests on 21 metals, its reflectance near 633 nm missed the measured one by 4 percentage points in the median, but by 19 to 28 in copper, TiN and AuAl₂, and in an earlier test by 38 in VN."}, "notes": ["The spectrum is that of independent particles, without local fields or spin–orbit coupling. The free electrons' damping isn't calculated, but taken as 0.1 eV. The transitions between bands are smeared by 0.1 eV, and their lifetimes, which would smooth peaks and dips, are left out.", "A reflectance is a flat surface's at normal incidence, and the colour is that of its mirror reflection in daylight. They and ε are means over polarisations. The film is free-standing and has that mean ε, and the sunlight is AM1.5G. The sphere is far smaller than the wavelength, and a value for a range is a mean over photon energy.", "The lowest plasmon is taken as the first energy at which ε₁ rises through zero with an ε₂ under 2, or under 5 if that zero is sharp. The strongest peak of energy loss can lie far higher. Over 8 eV ε₁ often grazes zero, so the plasmon can be many eV wide, and another zero could have counted. Its energy hasn't been tested against measurement.", "The remaining notes are on the crystal's structure and ground state.", "r²SCAN puts grey tin, the reference for Sn, about 0.1 eV per atom too far below white tin, the metal (against the real difference in Mehl et al., arXiv:2010.07168). So a metal's formation energy can be about 0.1 eV too high for each Sn atom, as our fit to measured intermetallics also finds, with a wide scatter. That changes its energy above the hull only where elemental Sn is a competing phase."], "structure": {"cell": {"a": 4.636, "c": 14.115}, "sites": [["Y", "2g", 0, 0, 0.3392], ["In", "1c", 0.5, 0.5, 0], ["In", "2e", 0, 0.5, 0.5], ["In", "2h", 0.5, 0.5, 0.3364], ["In", "4i", 0, 0.5, 0.1695], ["Sn", "1a", 0, 0, 0]], "relaxed_in": "r²SCAN", "starting_structure": "a calculated one from the Alexandria database"}, "values": {"unscreened_plasma_energy_of_free_electrons_eV": 5.33, "least_unscreened_plasma_energy_over_polarisations_eV": 5.2, "polarisation_of_plasmon_and_onset": "none, as they are those of the mean ε", "lowest_plasmon_eV": 11.92, "interband_onset_eV": null, "reflectance_percent": {"450 nm": 73, "550 nm": 80, "633 nm": 80, "650 nm": 80}, "permittivity_at_633_nm": {"ε1": -29, "ε2": 26}, "interband_ε2": {"0.5 eV": 161, "0.75 eV": 84, "1 eV": 74, "1.25 eV": 64, "1.5 eV": 44, "2 eV": 24, "3 eV": 12, "5 eV": 3.7}, "plasmonic_quality_−ε1/ε2_at_633_nm": 1.1, "colour_CIELAB": {"L*": 92, "a*": -2, "b*": 4, "C*": 5}, "sunlight_absorbed_by_an_opaque_piece_percent": 21, "daylight_through_a_10_nm_film_percent": 16, "width_of_hyperbolic_range_eV": 0.0, "absorption_of_a_small_sphere_in_water_um2_per_um3": {"400 to 700 nm": 9.3, "700 to 1350 nm": 1.9}, "mean_interband_ε2_from_800_to_2500_nm": 79}, "ground_state": {"method": "r²SCAN", "program": "dft", "energy_above_hull_meV_per_atom": 59, "magnetic_order": "none"}, "notes_on_the_results": {"notes": ["The free electrons' plasma energy is 5.33 eV (5.4 across c and 5.2 along c). With the transitions between bands, the lowest plasmon lies at 11.92 eV, where the mean ε₁ rises through zero and ε₂, with the free electrons' part, is 0.14.", "The mean ε₂ of the transitions between bands is already over 1 at 0.3 eV, the lowest energy that is looked at, so no onset is given. A clear window, in which it stays under 1 just above the plasmon, is looked for only where the plasmon lies under 5 eV.", "At 633 nm, depending on the polarisation, it reflects 79% across c and 82% along c, a contrast of 4 points by the unrounded values.", "The absorption of a small sphere of it in water has no strong, clear peak between 0.5 and 5 eV, but rises to 99 μm² per μm³ by 5 eV. The sphere's plasmon needs ε₁ near −3.5 and a small ε₂."]}, "run_times": {"this_property": ["r²SCAN single point with independent-particle optics (12 atoms, 196 k-points, 98-point k-mesh for the optics, 174 bands, k·p interpolation between the k-points): 94 s on 4 vCPUs (AMD EPYC)."]}}